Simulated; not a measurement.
{"step": "MoCl4* → MoCl3* + Cl*", "covered_by": "Zn*, 16 in the cell, or 14.3 a nm²", "face": "Mo(110)", "about": "Part of a network of reactions for the thermal atomic layer deposition of Mo on itself. The slab was cut from the crystal at rev-vdW-DF2's lattice (a = 3.149 Å), and is 6.7 Å thick, with its lowest 50% of atoms held. In rev-vdW-DF2's tests of this slab with Cl, CO and an adatom, a finer k-mesh than the energies' moved an energy of adsorption by up to 0.03 eV (1.5%), a wider cell (where the site was the same) by 0.02 eV (0.8%), and more held layers by 0.02 eV (0.9%), where the percentages are of those energies' mean size. ", "method": "Plane-wave PAW DFT in our DFT code. rev-vdW-DF2 made the structures and vibrations, from starts that learned potentials proposed, and r²SCAN+rVV10, optB88-vdW and RPBE are single points on those structures. optB88-vdW is close kin to rev-vdW-DF2, so their agreement shows little. RPBE has no dispersion, so it binds large fragments too weakly, to the slab and to each other. A star marks what is adsorbed. Energies are electronic, with no zero-point energy unless they say so. PET-MAD ran with D3 dispersion. The slab is Mo64, with its lowest 32 atoms held, in a cell of 1.12 nm² by 25 Å, with a dipole correction. Its k-mesh is 2×2 shifted for structures and 3×3 for energies, which are extrapolated from a Gaussian smearing of 0.2 eV. Each energy had a search for lower electronic states. rev-vdW-DF2's also tested for a magnet, and the other methods have spin only where it found one. In a bond or a structure the slab's atoms are marked (s) and the layer's (l), and z is from the slab's highest atom under the layer alone. Atoms count as bonded within 1.22 times the sum of their covalent radii plus 0.1 Å, and hollows of different stacking aren't told apart. Wavenumbers are with the slab held still, so by the reduced mass the stretch of a bond to one of its atoms is too low, by up to about half where that atom is much the lighter. The layer is held still too, so the stretch of a heavy atom's bond to one of its light atoms can be several times too low. The layer serves as the surface. Its atoms stay near their places in the lowest arrangement found in which all touch the slab, and none of the slab's moves by over about 1.8 Å. Each energy is taken against that layer alone. Whatever the equation names is added to the whole layer. Whether such a layer would form, or last at a process's temperature, isn't tested here. Each reactant and product is at its lowest found, in a cell of its own with the whole layer.", "the_layer_alone_in_rev-vdW-DF2": {"copies_by_their_bonds": {"Zn to 4 Mo": 16}, "contacts_of_bonding_length_between_copies": {"Zn–Zn": 32}}, "search": "The learned potential PET-MAD began 18 scans and 40 guesses with the bonds half made, and refined the lowest. DFT tried 3 of its lowest paths, and a lower one may exist. Moves between sites are taken to be faster than the step.", "known_errors": ["Against 15 barriers of small molecules on Ru, Rh, Ir and NiAl, derived from measurements (three are those of functionals that match molecular beams, one of them RPBE), the mean absolute error was 0.41 eV (46% of the mean size) in rev-vdW-DF2, 0.50 (55%) in r²SCAN+rVV10, 0.35 (39%) in optB88-vdW and 0.16 (18%) in RPBE. On average rev-vdW-DF2 put the 7 from the gas 0.56 eV (77%) too low, the 5 splittings on the surface 0.29 eV (31%) too low and the 3 recombinations 0.28 eV (22%) too high. In rev-vdW-DF2, 29 differences between them of over 0.2 eV (0.87 on average) were 58% off, and 86% had the right sign. So rev-vdW-DF2 missed our pass mark (0.2 eV and 25%, with differences under 50% off and 85% right in sign). RPBE met it. Trends between faces are barely tested. No measured case had a halogen, a precursor or a large ligand, or was on Mo or a silicide.", "In all 26 whole reactions that were checked against tabulated enthalpies (of metal halides, carbonyls and RuO₄), all four methods put the way from the gaseous precursor to the film too far uphill, by a mean 1.6 to 1.9 eV a molecule (47% to 57% of the mean size). Their spread doesn't show this error, and how it's shared among the steps is unknown.", "That check is of clean faces. Among spectators only two values were checked, water's binding among O on Ru and CO's barrier to burning among O on Rh (with 0.44 of a layer, against the measured 0.5), and the mean absolute error was 0.18 eV (20% of the mean size) in rev-vdW-DF2, 0.33 (37%) in r²SCAN+rVV10, 0.18 (21%) in optB88-vdW and 0.27 (30%) in RPBE. These are too few for a pass.", "A lower arrangement may exist. A fragment that is no step's reactant has seldom had such a start.", "Of 161 random states and tops on covered faces, a search twice as long from another seed found one lower by over 0.1 eV for 29 (18%), by 1.12 eV at most, and only a higher one for 25. It found one for 1 of the 2 that had none.", "In 14 random cases with no spin in the narrower cells, VASP's r²SCAN+rVV10 gave the saddles' heights over their two ends within 0.008 eV of this program's on average (1.0% of their mean size), and 0.04 eV at worst."], "outcome": "The top is a saddle that was converged on DFT's forces, with a negative curvature along its mode. DFT relaxations from its two sides gave the structures before and after it. Those could stop at 0.05 eV/Å, so either may be a shelf and no true minimum.", "top_above_the_reactants_eV": {"covered": {"rev-vdW-DF2": 0.57, "r²SCAN+rVV10": 1.0, "optB88-vdW": 0.61, "RPBE": 0.61, "range": "0.43 eV, 62% of their mean size (0.43 eV without RPBE)"}, "clean": {"rev-vdW-DF2": 0.17, "r²SCAN+rVV10": 0.18, "optB88-vdW": 0.17, "RPBE": 0.16}}, "top_above_the_free_molecule_eV": {"covered": {"rev-vdW-DF2": -1.53, "r²SCAN+rVV10": -1.86, "optB88-vdW": -1.64, "RPBE": 0.03, "range": "1.89 eV, 149% of their mean size (0.33 eV without RPBE)", "signs": "too near zero to tell"}, "clean": {"rev-vdW-DF2": -5.58, "r²SCAN+rVV10": -5.73, "optB88-vdW": -5.47, "RPBE": -3.43}}, "rise_of_the_top_from_the_clean_face_eV": {"rev-vdW-DF2": 4.04, "r²SCAN+rVV10": 3.87, "optB88-vdW": 3.84, "RPBE": 3.46, "range": "0.58 eV, 15% of their mean size (0.20 eV without RPBE)", "signs": "agree"}, "rates": {"about": "By transition-state theory, at kT/h over the highest in free energy of the top and the two sides, with no tunnelling, diffusion or count of equivalent paths. Where two fragments meet, a constant is per site, and is to be multiplied by both coverages. The adsorbate's atoms vibrate harmonically on a rigid slab, with imaginary modes and those under 50 cm⁻¹ raised to that, which understates the entropy of what is loosely bound. They leave out the layer's own vibrations and the entropy of its arrangements. The products apart have no energy here, so no rise to them is counted.", "°C": [200, 300, 400], "forward": {"rev-vdW-DF2_zero_point_change_to_the_top_eV": -0.01, "rev-vdW-DF2_prefactor_over_the_top_at_300_°C_per_s": "9.4e+12", "log10_rate_constant_per_s": {"rev-vdW-DF2": [7.0, 8.1, 8.8], "r²SCAN+rVV10": [2.4, 4.2, 5.6], "optB88-vdW": [6.6, 7.7, 8.5], "RPBE": [6.5, 7.7, 8.5], "range": [4.6, 3.9, 3.2], "range_without_RPBE": [4.6, 3.9, 3.2]}}, "from_the_gas": {"about": "Of an ideal gas that is trapped at every collision, and then either leaves or takes this step, on 15 sites a nm².", "collisions_per_site_and_s_at_10_Pa": [5200.0, 4800.0, 4400.0], "log10_chance_per_collision": {"rev-vdW-DF2": [0.0, 0.0, 0.0], "r²SCAN+rVV10": [0.0, 0.0, 0.0], "optB88-vdW": [0.0, 0.0, 0.0], "RPBE": [-5.7, -5.5, -5.3], "range": [5.7, 5.5, 5.3], "range_without_RPBE": [0.0, 0.0, 0.0]}}}, "in_rev-vdW-DF2": {"apart": {"MoCl4*": "Mo to 1 Zn; Cl to 1 Zn (×4)"}, "along_the_path": {"before": {"eV_against_the_top_on_the_structures_mesh": -0.39, "parting_Mo1–Cl2_Å": 2.46, "bonded": "Mo to 3 Zn; Cl to 1 Zn (×4)"}, "top": {"eV_against_the_top_on_the_structures_mesh": 0.0, "parting_Mo1–Cl2_Å": 3.21, "bonded": "Mo to 3 Zn; Cl to 2 Zn; Cl to 1 Zn (×2)"}, "after": {"eV_against_the_top_on_the_structures_mesh": -0.08, "parting_Mo1–Cl2_Å": 4.19, "bonded": "Mo to 3 Zn; Cl to 2 Zn; Cl to 1 Zn (×2)"}}, "at_the_top": {"bonds_to_the_slab_Å": {"Mo1–Zn(l)": [2.54, 2.76, 3.04], "Cl2–Zn(l)": [2.51, 2.51], "Cl3–Zn(l)": [2.51], "Cl4–Zn(l)": [2.41]}, "own_bonds_Å": {"Mo1–Cl3": 2.38, "Mo1–Cl4": 2.41, "Mo1–Cl5": 2.26}, "bader_charge_e": -1.11, "bader_charges_e": {"Mo1": 1.07, "Cl2": -0.58, "Cl3": -0.54, "Cl4": -0.55, "Cl5": -0.5}, "work_function_eV": {"the_layer_alone": 4.59, "with_it": 5.08}, "moment_of_the_cell_μB": 1.34, "wavenumbers_cm-1": "56i 33 43 54 58 94 105 123 134 152 170 185 272 296 383", "structure_Å": "Mo1 0.00 0.00 4.35; Cl2 -2.72 -1.69 4.20; Cl3 1.54 1.79 4.65; Cl4 -1.74 1.65 4.62; Cl5 0.71 -1.75 5.58; Zn(l) 0.95 1.94 2.21; Zn(l) -0.94 -0.64 2.08; Zn(l) 1.72 -0.66 2.29; Zn(l) -3.75 -0.58 2.20; Zn(l) -2.79 -3.23 2.22; Zn(l) -1.85 1.98 2.24"}}, "notes": ["Where a top lies below the reactants or the products, the barrier is only the rise to the higher of those."], "doubts": ["Some of these results are doubtful; see the notes after them."], "notes_on_the_results": {"doubts": ["In rev-vdW-DF2 4 of 5 starts of MoCl4* on the clean face didn't stay as they were. The lowest of those became MoCl2* + 2 Cl*, 0.98 eV below the given state, which may be short-lived.", "On PET-MAD 63 of 64 starts of MoCl4* on the clean face broke up, so it may split as it lands. Its state is only the lowest that stayed whole."]}, "run_times": ["a search for a fragment's layers with the learned potential PET-MAD (89 atoms): 1,170 s on 16 vCPUs (AMD EPYC).", "anneals by molecular dynamics, and relaxations with a learned potential, and not DFT (80 atoms): 114 s on one shared H100.", "relaxations with a learned potential, and not DFT (80 atoms): 1 s on one shared H100.", "rev-vdW-DF2 relaxation of a slab in our DFT code (80 atoms): 41 s on 16 vCPUs (AMD EPYC).", "rev-vdW-DF2 single point on a slab in our DFT code, with a search for lower electronic states, 4 runs (80 to 85 atoms): 25 to 1,435 s each on 16 vCPUs (AMD EPYC, Intel Xeon).", "a search for a fragment's poses with the learned potential PET-MAD (85 atoms): 603 s on 16 vCPUs (AMD EPYC).", "a search for a step's saddles with the learned potential PET-MAD (85 atoms): 677 s on 16 vCPUs (AMD EPYC).", "rev-vdW-DF2 search for a saddle and its ends in our DFT code, with the learned potential PET-MAD choosing the steps (85 atoms): 3,155 s on 16 vCPUs (AMD EPYC).", "r²SCAN+rVV10 single point on a slab in our DFT code, with a search for lower electronic states, 2 runs (80 to 85 atoms): 216 to 593 s each on 16 vCPUs (AMD EPYC).", "optB88-vdW single point on a slab in our DFT code, with a search for lower electronic states, 2 runs (80 to 85 atoms): 76 to 465 s each on 16 vCPUs (AMD EPYC).", "RPBE single point on a slab in our DFT code, with a search for lower electronic states, 2 runs (80 to 85 atoms): 56 to 430 s each on 16 vCPUs (AMD EPYC, Intel Xeon).", "rev-vdW-DF2 force constants of an adsorbate by finite differences in our DFT code (85 atoms): 841 s on 16 vCPUs (AMD EPYC)."]}